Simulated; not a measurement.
{"material": "amorphous SiO₂/largely crystalline HfO₂ with an oxide layer of 50% Gd and 50% La", "family": "dipole layers between amorphous silica and largely crystalline hafnia", "design": {"dopant": "La", "codopant": "Gd", "share": 50}, "added_cations_1e14_per_cm2": {"Gd": 3.63, "La": 3.63}, "method": "Learned potentials made this structure. NEP89 quenched the two films, and PET-MAD relaxed them, and then, with every mass set to 25 u, melted the middle of the stack at 5000 K, held it at 3200 K for 4.5 ps, cooled it to 1400 K in 9 ps and then to 100 K, and relaxed it. r²SCAN in VASP at 420 eV (PAW, Γ point, dipole correction) then relaxed it for up to 12 steps, towards 0.12 eV/Å. Atoms tagged 0 stayed where the potentials put them, and those tagged 2 moved as one body. A threshold shift is the vacuum step of a blank, which is the same stack with a layer of HfO₂, less this stack's. The learned potential is poor for open 4f shells, so it melted Y in place of Gd, and only the DFT relaxation tells the two apart. There Gd is trivalent, with its 4f electrons held in the core, so their levels are left out of the gap. Our DFT code has no PAW file of Eu, Gd or Yb with 4f in the core, so VASP calculated these cells. The undoped ones are our DFT code's.", "check_against_measurements": "This method missed its check: for six elements, differences between mean shifts were 0.32 V off, where 0.25 was allowed and predicting no change gives 0.44. That supports a large change's direction, and not its size. The other quantities are unchecked. Measured with Gd alone, in other stacks: about −0.35 V from a cap of unknown dose, though +0.11 V without the gate's silicon overlayer (Caraveo-Frescas et al., Applied Physics Letters, 2012).", "limits": "There is no silicon channel, gate metal or fixed charge, and the layer was put at the interface by hand. The potentials have no explicit long-range electrostatics. PET-MAD's energies favour large dipoles more than r²SCAN's do, so it probably exaggerates differences between layers. The slab's free faces can set its gap. The melt's height is fixed by an assumed volume for each oxide, which the added thickness mostly repeats.", "note": "This is one small glass. Its step scatters from glass to glass by 0.6 to 1.2 V, depending on the layer, so only the mean of many is a prediction. A state's shares are of its weight inside VASP's PAW spheres, and another division would give other shares.", "zero_of_the_shifts": "The blank only adds HfO₂ to HfO₂, which should shift nothing, yet its vacuum step lies 0.26 ± 0.05 V from that of the stack with no layer, for an unknown cause. So the zero of these shifts is unsure by about that much, and those from the blank were mostly more negative than the measured ones.", "threshold_shift_of_all_cells_V": {"mean": -0.617, "standard_error": 0.077, "cells": 128, "mean_from_the_stack_with_no_layer": -0.352}, "r2SCAN": {"vacuum_step_hafnia_less_silica_eV": 0.741, "slab_gap_eV": 2.419, "highest_filled_state_shares": {"O": 0.83, "Si": 0.0, "Hf": 0.01, "Gd": 0.04, "La": 0.12}, "lowest_empty_state_shares": {"O": 0.58, "Si": 0.32, "Hf": 0.0, "Gd": 0.1, "La": 0.0}, "threshold_shift_V": -2.129, "largest_force_left_eV_per_angstrom": 0.173, "dopants": {"Gd": {"effective_coordination_number": 4.68, "oxygen_bond_angstrom": 2.252, "share_of_its_oxygens_on_Si": 0.7, "share_of_its_oxygens_on_Hf": 0.25}, "La": {"effective_coordination_number": 5.59, "oxygen_bond_angstrom": 2.437, "share_of_its_oxygens_on_Si": 0.67, "share_of_its_oxygens_on_Hf": 0.46}}, "Si_O_Si_bridges": 35, "oxygens_on_one_Si": 25, "O_O_bonds": 0}, "structure_from_the_learned_potentials": {"cell_angstrom": [10.5, 10.5, 29.0], "elements": "O O O Si O O Si Si O O O O O O Si O O Si Si O O O Si O O Si Si Si Si O O O Si Si O O O O O O O O O Si O Si O O O O O O Si Si Si O Si O Si O Si O O Si O Si Si O O O O O O O Hf O O O Hf O O O Hf O O O O Hf Hf Hf O Hf Hf Hf O Hf Hf O Hf O Hf Hf O O O Hf Hf O O O O O Hf O O O Hf O O O Hf Hf O Hf O Hf Hf O O O O O O O O O Hf O O O O O O O Gd O O Gd O O Gd O La O La O O La O O O Gd O La", "tags": "00101011101100111000011000001111010101111000110011001100011111110000110021212221121112122211212111211121221221111212221222212111111222112222121211111111111111111111", "positions_angstrom": [[1.993, 1.491, 8.64], [4.124, 2.274, 7.243], [1.845, 9.731, 14.966], [9.264, 4.665, 5.719], [8.616, 9.091, 10.019], [5.684, 2.677, 5.212], [4.891, 9.723, 9.281], [3.919, 6.121, 11.662], [7.842, 1.87, 11.722], [8.797, 4.752, 7.274], [6.83, 9.056, 11.902], [0.716, 5.705, 9.309], [2.145, 7.383, 7.703], [10.11, 0.345, 8.396], [6.584, 5.495, 10.323], [1.669, 2.803, 11.626], [3.259, 3.406, 9.651], [0.971, 0.713, 7.633], [4.201, 2.12, 5.638], [4.209, 0.537, 5.275], [8.827, 8.846, 5.729], [4.209, 2.061, 11.992], [8.898, 9.896, 8.744], [0.707, 1.694, 6.35], [6.186, 9.282, 5.708], [2.077, 8.446, 6.471], [9.853, 7.606, 6.038], [4.667, 9.713, 6.096], [9.227, 1.765, 15.013], [4.989, 0.513, 15.784], [0.186, 6.738, 14.044], [6.727, 4.8, 8.843], [0.854, 7.152, 8.668], [9.591, 6.687, 15.224], [7.365, 2.613, 7.343], [5.058, 5.9, 10.529], [4.688, 10.034, 7.685], [4.406, 6.846, 12.99], [2.03, 9.207, 12.19], [0.954, 8.364, 9.77], [9.599, 1.138, 16.526], [10.065, 7.369, 7.665], [2.804, 2.816, 5.064], [7.881, 3.848, 8.26], [3.454, 9.236, 9.876], [3.069, 4.466, 15.748], [1.689, 9.894, 7.075], [1.978, 3.761, 7.341], [10.079, 5.397, 16.213], [6.006, 8.504, 9.382], [3.549, 8.567, 5.795], [7.71, 10.076, 7.732], [5.143, 9.618, 15.016], [2.291, 8.533, 10.772], [2.926, 2.761, 8.21], [8.186, 3.61, 5.046], [1.425, 3.113, 5.956], [5.485, 0.48, 10.028], [8.286, 3.301, 11.284], [9.433, 8.123, 15.986], [7.136, 8.354, 10.549], [7.552, 6.78, 10.5], [7.06, 4.369, 11.382], [3.246, 3.126, 11.344], [9.304, 6.249, 5.302], [7.235, 2.443, 5.72], [7.643, 9.903, 6.121], [7.726, 0.898, 5.43], [8.752, 3.278, 9.542], [2.691, 6.954, 11.021], [0.268, 4.088, 5.386], [0.856, 7.983, 5.487], [8.272, 4.834, 23.902], [6.948, 8.201, 19.633], [1.727, 3.081, 23.526], [6.662, 8.918, 15.278], [8.269, 1.335, 23.897], [0.256, 10.082, 22.14], [9.642, 8.332, 22.427], [3.749, 1.334, 20.258], [6.986, 1.359, 19.73], [0.254, 3.084, 22.138], [8.174, 4.531, 16.596], [1.297, 10.249, 18.633], [9.334, 4.77, 20.363], [2.979, 10.089, 21.942], [4.18, 8.311, 20.282], [1.728, 10.082, 23.528], [1.728, 6.581, 23.521], [6.979, 6.582, 23.529], [4.146, 3.24, 18.326], [2.896, 3.226, 19.853], [4.394, 8.334, 22.424], [2.953, 9.948, 19.837], [3.022, 8.334, 23.894], [7.93, 10.03, 19.695], [8.133, 6.525, 19.888], [4.222, 6.52, 18.27], [6.975, 3.082, 23.526], [4.321, 8.275, 15.572], [8.04, 3.198, 19.706], [0.554, 4.963, 18.185], [0.579, 1.333, 23.954], [9.405, 8.366, 20.341], [3.022, 4.832, 23.892], [9.642, 1.332, 22.426], [0.004, 1.24, 18.36], [5.831, 8.336, 23.954], [5.504, 3.081, 22.136], [1.642, 8.296, 20.198], [6.959, 10.003, 17.733], [9.473, 1.355, 20.085], [8.317, 9.772, 16.205], [2.981, 6.584, 21.938], [9.382, 3.569, 18.063], [5.507, 6.584, 22.14], [4.389, 1.332, 22.426], [0.581, 4.835, 23.952], [0.081, 2.084, 14.21], [8.23, 10.083, 21.943], [6.977, 10.082, 23.526], [9.64, 4.833, 22.427], [8.272, 8.332, 23.9], [5.345, 4.853, 18.303], [0.581, 8.33, 23.952], [2.865, 6.633, 19.788], [0.241, 8.304, 18.771], [2.593, 5.719, 14.803], [6.845, 4.93, 19.794], [1.505, 6.856, 18.137], [6.883, 3.376, 17.807], [8.229, 6.582, 21.944], [0.256, 6.582, 22.132], [5.83, 4.832, 23.951], [9.516, 6.566, 18.472], [1.303, 2.617, 18.815], [4.393, 4.832, 22.422], [5.828, 1.332, 23.952], [2.975, 3.078, 21.939], [3.021, 1.334, 23.902], [4.183, 4.885, 20.284], [8.226, 3.086, 21.942], [1.664, 4.949, 19.89], [5.508, 10.083, 22.133], [6.033, 0.62, 12.087], [8.116, 6.014, 14.9], [8.367, 3.145, 15.206], [5.389, 8.315, 18.03], [6.766, 6.0, 17.223], [8.274, 0.514, 14.591], [0.489, 3.804, 10.064], [4.654, 4.684, 16.137], [2.442, 0.873, 13.81], [2.035, 4.42, 17.008], [5.751, 6.497, 14.868], [9.346, 9.806, 18.212], [3.338, 4.632, 11.98], [5.378, 1.376, 17.812], [9.684, 3.952, 11.78], [4.689, 9.995, 13.509], [4.095, 9.956, 18.251], [2.318, 7.889, 14.127], [2.69, 3.161, 14.818], [0.816, 4.282, 13.773]]}, "structure_after_r2SCAN": {"cell_angstrom": [10.5, 10.5, 29.0], "elements": "O O O Si O O Si Si O O O O O O Si O O Si Si O O O Si O O Si Si Si Si O O O Si Si O O O O O O O O O Si O Si O O O O O O Si Si Si O Si O Si O Si O O Si O Si Si O O O O O O O Hf O O O Hf O O O Hf O O O O Hf Hf Hf O Hf Hf Hf O Hf Hf O Hf O Hf Hf O O O Hf Hf O O O O O Hf O O O Hf O O O Hf Hf O Hf O Hf Hf O O O O O O O O O Hf O O O O O O O Gd O O Gd O O Gd O La O La O O La O O O Gd O La", "tags": "00101011101100111000011000001111010101111000110011001100011111110000110021212221121112122211212111211121221221111212221222212111111222112222121211111111111111111111", "positions_angstrom": [[1.993, 1.491, 8.64], [4.124, 2.274, 7.243], [1.722, 9.783, 14.92], [9.264, 4.665, 5.719], [8.601, 9.15, 10.057], [5.684, 2.677, 5.212], [4.905, 9.748, 9.288], [3.951, 6.2, 11.572], [7.847, 1.918, 11.731], [8.797, 4.752, 7.274], [6.816, 9.046, 11.924], [0.716, 5.708, 9.299], [2.145, 7.383, 7.703], [10.11, 0.345, 8.396], [6.585, 5.549, 10.261], [1.69, 2.948, 11.667], [3.263, 3.404, 9.643], [0.971, 0.713, 7.633], [4.201, 2.12, 5.638], [4.209, 0.537, 5.275], [8.827, 8.846, 5.729], [4.186, 2.054, 11.984], [8.864, 9.964, 8.786], [0.707, 1.694, 6.35], [6.186, 9.282, 5.708], [2.077, 8.446, 6.471], [9.853, 7.606, 6.038], [4.667, 9.713, 6.096], [9.098, 1.751, 14.835], [4.844, 0.552, 15.647], [0.055, 6.756, 13.932], [6.729, 4.827, 8.796], [0.854, 7.152, 8.668], [9.429, 6.717, 15.086], [7.365, 2.613, 7.343], [5.079, 6.035, 10.413], [4.688, 10.034, 7.685], [4.426, 6.972, 12.87], [1.953, 9.246, 12.119], [0.94, 8.395, 9.727], [9.456, 1.138, 16.351], [10.065, 7.369, 7.665], [2.804, 2.816, 5.064], [7.881, 3.848, 8.26], [3.451, 9.268, 9.846], [2.974, 4.479, 15.62], [1.689, 9.894, 7.075], [1.978, 3.761, 7.341], [9.926, 5.429, 16.071], [6.024, 8.536, 9.377], [3.549, 8.567, 5.795], [7.71, 10.076, 7.732], [4.988, 9.618, 14.944], [2.273, 8.564, 10.725], [2.926, 2.761, 8.21], [8.186, 3.61, 5.046], [1.425, 3.113, 5.956], [5.517, 0.49, 10.054], [8.252, 3.353, 11.28], [9.264, 8.151, 15.834], [7.141, 8.371, 10.56], [7.587, 6.807, 10.448], [7.019, 4.416, 11.336], [3.282, 3.181, 11.357], [9.304, 6.249, 5.302], [7.235, 2.443, 5.72], [7.643, 9.903, 6.121], [7.726, 0.898, 5.43], [8.721, 3.276, 9.544], [2.676, 6.98, 10.946], [0.268, 4.088, 5.386], [0.856, 7.983, 5.487], [8.186, 4.846, 23.697], [6.893, 8.221, 19.48], [1.642, 3.093, 23.321], [6.505, 8.933, 15.24], [8.184, 1.347, 23.693], [0.171, 10.094, 21.936], [9.557, 8.344, 22.222], [3.661, 1.344, 20.049], [6.915, 1.386, 19.585], [0.169, 3.096, 21.934], [8.041, 4.519, 16.452], [1.185, 10.272, 18.49], [9.266, 4.78, 20.156], [2.894, 10.101, 21.738], [4.087, 8.32, 20.081], [1.643, 10.094, 23.323], [1.643, 6.593, 23.317], [6.894, 6.594, 23.325], [4.008, 3.267, 18.14], [2.778, 3.229, 19.668], [4.309, 8.346, 22.219], [2.845, 9.958, 19.654], [2.937, 8.346, 23.689], [7.863, 10.056, 19.535], [8.034, 6.537, 19.704], [4.105, 6.497, 18.104], [6.89, 3.093, 23.322], [4.17, 8.281, 15.506], [7.948, 3.213, 19.542], [0.417, 4.995, 18.052], [0.494, 1.345, 23.749], [9.33, 8.392, 20.155], [2.937, 4.843, 23.688], [9.557, 1.344, 22.222], [-0.097, 1.246, 18.175], [5.746, 8.348, 23.75], [5.419, 3.093, 21.931], [1.56, 8.306, 20.013], [6.869, 10.068, 17.62], [9.396, 1.349, 19.897], [8.186, 9.807, 16.089], [2.896, 6.596, 21.733], [9.261, 3.584, 17.875], [5.421, 6.596, 21.935], [4.304, 1.343, 22.222], [0.496, 4.847, 23.747], [-0.027, 2.013, 14.045], [8.145, 10.094, 21.738], [6.892, 10.094, 23.322], [9.555, 4.845, 22.222], [8.187, 8.344, 23.695], [5.237, 4.85, 18.18], [0.496, 8.342, 23.748], [2.756, 6.641, 19.607], [0.151, 8.33, 18.605], [2.545, 5.722, 14.64], [6.766, 4.928, 19.643], [1.394, 6.862, 17.982], [6.766, 3.381, 17.643], [8.143, 6.594, 21.739], [0.171, 6.594, 21.928], [5.745, 4.844, 23.746], [9.428, 6.595, 18.312], [1.186, 2.615, 18.64], [4.308, 4.844, 22.217], [5.743, 1.344, 23.748], [2.89, 3.09, 21.734], [2.936, 1.346, 23.697], [4.096, 4.879, 20.099], [8.141, 3.098, 21.738], [1.583, 4.953, 19.7], [5.423, 10.095, 21.929], [6.044, 0.634, 12.185], [7.969, 6.022, 14.751], [8.329, 3.187, 15.011], [5.297, 8.311, 17.899], [6.674, 6.007, 17.121], [8.072, 0.541, 14.441], [0.495, 3.787, 10.049], [4.553, 4.687, 16.024], [2.373, 0.914, 13.755], [1.864, 4.447, 16.816], [5.608, 6.502, 14.781], [9.252, 9.815, 18.026], [3.527, 4.677, 11.916], [5.249, 1.386, 17.725], [9.649, 4.022, 11.754], [4.538, 9.939, 13.422], [3.972, 9.964, 18.074], [2.191, 7.931, 14.054], [2.597, 3.169, 14.699], [0.618, 4.293, 13.837]]}, "run_times": ["melt and quench of 2 cells with the learned potential PET-MAD, 64 runs (164 atoms): 2,233 to 5,214 s each on 4 vCPUs (AMD EPYC, Intel Xeon).", "r²SCAN relaxation in VASP, 128 runs (164 atoms): 1,324 to 6,794 s each on 16 vCPUs (AMD EPYC, Intel Xeon).", "HSE06 single point in VASP, 4 runs (164 atoms): 1,535 to 2,508 s each on 16 vCPUs (AMD EPYC)."]}